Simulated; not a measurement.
{"formula": "CaWO4", "space_group": "I4_1/a", "property": "each d shell's own U and V, and the gap and moments with them", "method": {"name": "linear response for U and V, starting from the crystal as relaxed in r²SCAN", "program": "dft", "settings": {"element": "W"}, "run_in": "PBEsol+U+V", "as_run": ["The DFT code calculated U and V by linear response in PBEsol, without spin and with no atom moved, and repeated that until they were self-consistent."], "by_quantity": ["band gap: PBEsol with its own U and V"], "in_general": "U, the repulsion within a d shell, and V, that with the ligands' p shells, come from their occupations' response to shifted levels, self-consistently in PBEsol, on the ground state's structure and magnetic order. A U belongs to its functional and orbitals, here the 2+ ions'. Gaps missed measured ones by 0.7 eV on average. A 3d oxide's valence top can be falsely O p, as in LiCoO₂. The DFT code calculates the states, their responses and each U and V. Our own scripts take means, gaps and orbitals' shares from its outputs, and the middle of any V that it gives only as a range.", "caveats": ["U and V are calculated, but the orbitals on which they act were chosen here partly for giving gaps nearer to some measured ones, perhaps including this crystal's."]}, "notes": ["The DFT code calculated U and V by linear response in PBEsol, without spin and with no atom moved, and repeated that until they were self-consistent."], "structure": {"origin_choice": 2, "cell": {"a": 5.241, "c": 11.345}, "sites": [["Ca", "4a", 0, 0.25, 0.125], ["W", "4b", 0, 0.25, 0.625], ["O", "16f", 0.1539, 0.0086, 0.7109]], "relaxed_in": "r²SCAN", "starting_structure": "a measured one from the Crystallography Open Database"}, "values": {"mean_U_by_linear_response_in_eV": 2.91, "mean_V_to_the_ligands_by_linear_response_in_eV": 1.03, "band_gap_by_PBEsol+U+V_in_eV": 4.75, "largest_moment_of_an_atom_by_PBEsol+U+V_in_μB": 0, "d_share_of_the_valence-band_top_by_PBEsol+U+V_in_%": 1}, "notes_on_the_results": {"notes": ["U: W 2.91 eV. V: W–O 1.03 eV at 1.79 Å.", "Raising the d levels of one W atom drives electrons out of its shell at 0.409 per eV with the potential held, and at 0.171 once the other electrons have responded. U is roughly the difference of those two rates' reciprocals.", "Occupations of the natural d orbitals, out of 1: W, 3.69 electrons, 0.37 × 5 of each spin.", "Band gap: U and V give 4.75 eV, the same U alone gives 4.27 eV, and plain PBEsol gives 4.14 eV.", "Within 0.3 eV of the k-mesh's band edges, the valence band is 97% O p, and the conduction band 60% W d and 26% O p. Here d is counted on the 2+ ions' orbitals."]}, "run_times": {"this_calculation": ["PBEsol+U+V self-consistent Hubbard parameters by DFPT with ground states and bands (12 atoms, 16 k-points, 16-point q-mesh): 89 s on 16 vCPUs (Intel Xeon)."]}}